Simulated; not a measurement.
{"formula": "PdRh2Te2", "space_group": "Ibam", "property": "electric field gradients and quadrupole couplings", "method": {"name": "r²SCAN", "program": "our DFT code", "known_error": "In our tests on 74 crystals, 83 quadrupole couplings of various elements lay typically 10% from the measured ones, and within 25% four times in five, though small ones can be far off."}, "notes": ["The gradients are for atoms at rest. Vzz is the tensor's principal value of largest size. A coupling is the size of eQVzz/h, for the isotope's tabulated quadrupole moment Q (Stone, IAEA, INDC(NDS)-0833, 2021).", "Spin–orbit coupling is left out, which can move the gradients at and beside Te. In our tests it moved some heavy elements' by next to nothing, and Bi's in Bi₂Se₃ by over half.", "The gradient at Pd is what is left of large parts that cancel. In our repeats of gradients over 0.3 × 10²¹ V/m² that passed our other checks, our DFT code's and VASP's sizes differed by over a quarter at 3 of 36 sites of Pd and 12 of 55 of Pt."], "caution": "Some of these results are doubtful; see the notes after them.", "values": {"sites": {"Pd": {"Vzz_1e21_V_per_m2": -9.6, "asymmetry": 0.5, "Vzz_axis": "along c (towards a neighbouring Pd)", "isotope": "105Pd", "quadrupole_coupling_size_MHz": 153, "highest_NQR_line_MHz": 44.0}, "Rh": {"Vzz_1e21_V_per_m2": 5.36, "asymmetry": 0.26}, "Te": {"Vzz_1e21_V_per_m2": 11.4, "asymmetry": 0.82}}}, "structure": {"cell": {"a": 6.61, "b": 10.762, "c": 5.254}, "sites": [["Pd", "4a", 0, 0, 0.25], ["Rh", "8j", 0.1304, 0.3898, 0], ["Te", "8j", 0.2474, 0.6506, 0]], "relaxed_in": "r²SCAN", "starting_structure": "a calculated one from the Alexandria database"}, "ground_state": {"method": "r²SCAN", "program": "our DFT code", "energy_above_hull_meV_per_atom": 45, "magnetic_order": "none"}, "notes_on_the_results": {"notes": ["By Löwdin's projections, Pd's d orbitals hold 9.37 electrons, and dxy + dx²−y² − (dxz + dyz)/2 − dz² is −0.04, with z along the axis of Vzz. These counts move charge from anions to cations, so they compare only between sites with like neighbours, and to about 0.03 electron. A positive imbalance makes Vzz more positive, but uneven p orbitals, which aren't counted, often outweigh it.", "At Rh and Te, a coarser mesh of k-points may change the gradient by up to a quarter, or by 0.04 × 10²¹ V/m² where it is small.", "Where the asymmetry is near 1, Vzz's sign and axis say little."]}, "run_times": {"this_property": ["Our DFT code, r²SCAN single point with electric field gradients, 2 runs (10 atoms): 18 s (960 k-points) and 24 s (2,048 k-points) on 16 vCPUs (AMD EPYC).", "Our DFT code, r²SCAN single point (10 atoms, 576 k-points): 48 s on 4 vCPUs (AMD EPYC).", "Together these used 14 vCPU-minutes."]}}